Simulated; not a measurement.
{"series": "Exchange of Cp in HfCp2Cl2 with a co-reactant, in the gas", "what_changes": "the co-reactant", "about": "These values are gathered from the members' own records, and the series may have further members that aren't given here. A pair of members is compared in the methods that have both. The methods disagree on it if two put it in opposite orders, each by more than any stated margin, and it's otherwise too close to tell if one is within that margin. Signs are counted likewise. A percentage is null where the mean size is within the margin. Agreement between methods doesn't show that they're right.", "quantities": [{"quantity": "the reaction's enthalpy at 298 K, in kJ/mol", "methods_and_checks": ["Single points, in Gaussian bases, on PBE0-D3(BJ) structures, with shared vibrational and spin–orbit terms. CCSD(T) is in a triple-zeta basis, with MP2's correction to quadruple zeta. A member may never have been made. The check that follows covers only the members that are marked as within it. On 30 measured exchange enthalpies (nearly all the mean, per ligand, of replacing all of a centre's halides, methyls or hydrides with HF or water), ωB97M-V is off by a mean of 5 kJ/mol (11%), and passes the marks that were set beforehand."], "members": [{"member": "HF, which leaves F on the centre and gives H–Cp", "ωB97M-V": -29.8, "PBE0-D3(BJ)": -28.5, "r²SCAN-D4": -47.2, "ωB97M(2)": -16.1, "CCSD(T)": -32.9}, {"member": "NH3, which leaves NH2 on the centre and gives H–Cp", "ωB97M-V": 69.5, "PBE0-D3(BJ)": 66.9, "r²SCAN-D4": 56.5, "ωB97M(2)": 80.2, "CCSD(T)": 66.1}, {"member": "H2O, which leaves OH on the centre and gives H–Cp", "ωB97M-V": 14.0, "PBE0-D3(BJ)": 14.7, "r²SCAN-D4": -0.2, "ωB97M(2)": 26.1, "CCSD(T)": 8.9}], "agreement": {"margin": 4.0, "all methods": {"on_each_member's_sign": {"agree": 2, "disagree": 0, "too_close_to_tell": 1}, "on_each_pair's_order": {"agree": 3, "disagree": 0}}, "PBE0-D3(BJ) against ωB97M-V": {"on_each_member's_sign": {"agree": 3, "disagree": 0}, "on_each_pair's_order": {"agree": 3, "disagree": 0}, "mean_difference": -0.2, "mean_absolute_difference_as_percent_of_the_mean_size": 4.1, "mean_absolute_difference_in_changes_between_members_as_percent_of_their_mean_size": 3.9}, "r²SCAN-D4 against ωB97M-V": {"on_each_member's_sign": {"agree": 2, "disagree": 0, "too_close_to_tell": 1}, "on_each_pair's_order": {"agree": 3, "disagree": 0}, "mean_difference": -14.9, "mean_absolute_difference_as_percent_of_the_mean_size": 39.4, "mean_absolute_difference_in_changes_between_members_as_percent_of_their_mean_size": 4.4}, "ωB97M(2) against ωB97M-V": {"on_each_member's_sign": {"agree": 3, "disagree": 0}, "on_each_pair's_order": {"agree": 3, "disagree": 0}, "mean_difference": 12.2, "mean_absolute_difference_as_percent_of_the_mean_size": 32.2, "mean_absolute_difference_in_changes_between_members_as_percent_of_their_mean_size": 3.0}, "CCSD(T) against ωB97M-V": {"on_each_member's_sign": {"agree": 3, "disagree": 0}, "on_each_pair's_order": {"agree": 3, "disagree": 0}, "mean_difference": -3.87, "mean_absolute_difference_as_percent_of_the_mean_size": 10.2, "mean_absolute_difference_in_changes_between_members_as_percent_of_their_mean_size": 2.0}}}, {"quantity": "the saddle point's enthalpy over the separate reactants at 298 K, in kJ/mol", "methods_and_checks": ["Single points, in Gaussian bases, on PBE0-D3(BJ) structures, with shared vibrational and spin–orbit terms. CCSD(T) is in a triple-zeta basis, with MP2's correction to quadruple zeta. A member may never have been made. The check that follows covers only the members that are marked as within it. A check on 9 measured activation energies (of β-hydride elimination from alkyls of B, Al and Ga, and of the decay of SiH4, Si2H6 and GeH4) missed its marks, as only 5 gave a saddle in PBE0. With ωB97M-V added for such saddles, 9 of the same cases give one, and ωB97M-V is off by a mean of 10 kJ/mol (6.3%), and most on Si2H6, whose saddle lies under its products. Its changes between like molecules are 83% off, and too few are clear for a verdict. Any complex of the two reactants isn't calculated here. Where a Lewis acid meets a base such as NH3 or H2O, the barrier from their complex can be higher by 100 kJ/mol or more."], "members": [{"member": "HF, which leaves F on the centre and gives H–Cp", "ωB97M-V": 86.4, "PBE0-D3(BJ)": 80.2, "r²SCAN-D4": 59.7, "ωB97M(2)": 96.9, "CCSD(T)": 93.0}, {"member": "NH3, which leaves NH2 on the centre and gives H–Cp", "ωB97M-V": 131.1, "PBE0-D3(BJ)": 116.2, "r²SCAN-D4": 106.6, "ωB97M(2)": 140.2, "CCSD(T)": 133.0}, {"member": "H2O, which leaves OH on the centre and gives H–Cp", "ωB97M-V": 83.8, "PBE0-D3(BJ)": 74.1, "r²SCAN-D4": 58.8, "ωB97M(2)": 93.7, "CCSD(T)": 87.4}], "agreement": {"margin": 4.0, "all methods": {"on_each_member's_sign": {"agree": 3, "disagree": 0}, "on_each_pair's_order": {"agree": 2, "disagree": 0, "too_close_to_tell": 1}}, "PBE0-D3(BJ) against ωB97M-V": {"on_each_member's_sign": {"agree": 3, "disagree": 0}, "on_each_pair's_order": {"agree": 2, "disagree": 0, "too_close_to_tell": 1}, "mean_difference": -10.3, "mean_absolute_difference_as_percent_of_the_mean_size": 10.2, "mean_absolute_difference_in_changes_between_members_as_percent_of_their_mean_size": 18.4}, "r²SCAN-D4 against ωB97M-V": {"on_each_member's_sign": {"agree": 3, "disagree": 0}, "on_each_pair's_order": {"agree": 2, "disagree": 0, "too_close_to_tell": 1}, "mean_difference": -25.4, "mean_absolute_difference_as_percent_of_the_mean_size": 25.3, "mean_absolute_difference_in_changes_between_members_as_percent_of_their_mean_size": 4.7}, "ωB97M(2) against ωB97M-V": {"on_each_member's_sign": {"agree": 3, "disagree": 0}, "on_each_pair's_order": {"agree": 2, "disagree": 0, "too_close_to_tell": 1}, "mean_difference": 9.83, "mean_absolute_difference_as_percent_of_the_mean_size": 9.8, "mean_absolute_difference_in_changes_between_members_as_percent_of_their_mean_size": 3.0}, "CCSD(T) against ωB97M-V": {"on_each_member's_sign": {"agree": 3, "disagree": 0}, "on_each_pair's_order": {"agree": 2, "disagree": 0, "too_close_to_tell": 1}, "mean_difference": 4.03, "mean_absolute_difference_as_percent_of_the_mean_size": 4.0, "mean_absolute_difference_in_changes_between_members_as_percent_of_their_mean_size": 9.9}}}]}